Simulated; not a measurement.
{"formula": "YPdF6", "space_group": "P-1", "property": "refractive index and optical absorption", "method": {"name": "r²SCAN by independent particles, moved to HSE06's gap, without excitons, local fields, phonons or spin–orbit coupling", "program": "dft", "known_error": "We have no test on magnets, and in our tests on 54 other crystals with direct gaps over 1.2 eV, it missed the refractive index measured below the gap by 3% on average."}, "notes": ["The onsets share the error of HSE06's gap. In our one test on a magnet of a 4d or 5d metal HSE06's gap was about 2 eV wider than the measured one, and in 44 magnetic insulators of 3d metals it missed by 0.7 eV on average.", "The remaining notes are on the crystal's structure and ground state.", "r²SCAN can choose the wrong magnetic order, or give one to a crystal that really has none."], "caution": "Some of these results are doubtful; see the notes after them.", "values": {"refractive_index_at_long_wavelengths": 1.62, "electronic_permittivity": 2.62, "refractive_index_at_589_nm": 1.65, "refractive_index_at_589_nm_by_polarisation": {"at 46° from b": 1.62, "at 29° from a": 1.65, "at 48° from c": 1.68}, "birefringence_at_long_wavelengths": 0.052, "birefringence_at_589_nm": 0.056, "abbe_number": 21, "onset_of_direct_absorption_at_1_per_μm_eV": 2.91, "onset_above_band_gap_eV": 0.1, "onset_of_direct_absorption_at_10_per_μm_eV": 3.56, "direct_absorption_at_589_nm_per_μm": 0, "efficiency_of_an_ideal_solar_cell_0.5_μm_thick_by_direct_absorption_percent": 2.4}, "structure": {"cell": {"a": 5.112, "b": 5.278, "c": 5.704, "alpha": 90.11, "beta": 115.66, "gamma": 117.79}, "sites": [["Y", "1a", 0, 0, 0], ["Pd", "1g", 0, 0.5, 0.5], ["F", "2i", 0.141, 0.4034, 0.2605], ["F", "2i", 0.1497, 0.2711, 0.7364], ["F", "2i", 0.4885, 0.8925, 0.7518]], "relaxed_in": "r²SCAN", "starting_structure": "a calculated one from the Alexandria database"}, "ground_state": {"method": "r²SCAN", "program": "dft", "energy_above_hull_meV_per_atom": 108, "magnetic_order": "antiferromagnetic"}, "notes_on_the_results": {"notes": ["Every transition is moved up by 1.79 eV, which makes the least direct gap 2.81 eV, as in HSE06. That is also its band gap.", "The transition across r²SCAN's least direct gap is forbidden or nearly so: its Kane energy 2|p|²/m is under 0.01 eV. No transition at that point up to 3.0 eV higher has a mean Kane energy of 1 eV.", "Some polarisation reaches 1 per μm at 2.89 eV, but from 3.03 to 3.43 eV none does, and only at 3.46 eV do they all. The first polarisation lies at 34° from a and the last at 55° from a, 34° apart. In between, the strongest absorption falls back to 0.00 per μm, at 3.17 eV.", "Up to 10 eV, the mean ε₂, smoothed by 0.1 eV, has 6 peaks, of which the lowest in energy and the most prominent are 0.99 at 3.6 eV, 2.9 at 6.3 eV, 4.0 at 7.5 eV and 3.9 at 8.0 eV.", "Sunlight (AM1.5G) offers 3.0 mA/cm² above the band gap of 2.81 eV, of which a film 500 nm thick on a mirror, with no reflection at its front, absorbs 1.0. With only the radiative loss of a perfect absorber with that gap, a film's efficiency would be 2.4%. That is as uncertain as the absorption near the edge.", "The shift exceeds the gap that it corrects, so the strength of the absorption near the edge is uncertain. Where that absorption is strong, the index is uncertain too, even at long wavelengths. In a magnet one shift for all transitions is crude, and those within an ion's own shell, which colour many such crystals, are missing.", "A weaker band lies below the main absorption, and the onset at 1 per μm may be either's.", "The remaining notes are on the crystal's structure and ground state.", "The crystal's relaxation began in space group R-3 with 8 atoms in the primitive cell, and didn't keep that symmetry.", "Without a U, the gap in r²SCAN of a compound with moments on an open d shell can be several times too narrow."]}, "run_times": {"this_property": ["HSE06 single point with band energies (16 atoms, 30 k-points, bands at 6 k-points, spin-polarised): 40 s on 16 vCPUs (AMD EPYC).", "r²SCAN single point with independent-particle optics (16 atoms, 168 k-points, 84-point k-mesh for the optics, 142 bands, k·p interpolation between the k-points, spin-polarised): 61 s on 16 vCPUs (AMD EPYC).", "r²SCAN single point with independent-particle optics (16 atoms, 168 k-points, 1 k-point for the optics, 42 empty bands, spin-polarised): 45 s on 16 vCPUs (AMD EPYC).", "Together these used 39 vCPU-minutes."]}}